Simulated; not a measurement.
{"formula": "C28H26CuN4O6", "space_group": "P-1", "property": "magnetic ground state among collinear orders", "method": {"name": "r²SCAN+rVV10", "program": "dft", "known_error": "On insulators without a U in our tests, it told rightly whether a magnet has a net moment or is an antiferromagnet in 124 of 135, missed measured ordered moments by 0.4 μB on average, and gave an order to 9 of 22 that really have none. Its competing phases and elements may have used any of our builds. Put on one zero, their energies agreed within 0.13 meV per atom in nine of ten, but about one magnetic run in fifty ended in another state."}, "notes": ["The moments are spins alone, and a site's is that within a sphere whose radius is about 0.4 of its atom's shortest bond.", "A label such as N1 counts that element's sites, in the structure's order.", "r²SCAN binds monovalent Cu in oxides too weakly against divalent Cu and the metal, by about 0.1 eV for each Cu atom in our test against measurement. So it makes Cu₂O unstable against CuO and Cu, though the real one is stable.", "Without a U, the gap in r²SCAN+rVV10 of a compound with moments on an open d shell can be several times too narrow."], "caution": "Some of these results are doubtful; see the notes after them.", "structure": {"cell": {"a": 7.737, "b": 8.908, "c": 9.396, "alpha": 72.68, "beta": 77.29, "gamma": 81.19}, "sites": [["N", "2i", 0.2425, 0.0656, 0.8923], ["N", "2i", 0.2402, 0.8094, 0.3025], ["H", "2i", 0.0134, 0.3485, 0.7066], ["H", "2i", 0.092, 0.1799, 0.3114], ["H", "2i", 0.0515, 0.5522, 0.847], ["H", "2i", 0.1933, 0.758, 0.2365], ["H", "2i", 0.2348, 0.6565, 0.745], ["H", "2i", 0.2596, 0.4943, 0.9098], ["H", "2i", 0.2596, 0.9556, 0.7236], ["H", "2i", 0.2521, 0.1872, 0.0453], ["H", "2i", 0.2897, 0.4729, 0.609], ["H", "2i", 0.3747, 0.3095, 0.2114], ["H", "2i", 0.471, 0.4585, 0.3594], ["H", "2i", 0.4436, 0.7335, 0.0702], ["H", "2i", 0.4359, 0.9802, 0.4014], ["Cu", "1a", 0, 0, 0], ["C", "2i", 0.0344, 0.2538, 0.5148], ["C", "2i", 0.0912, 0.3358, 0.5992], ["C", "2i", 0.1387, 0.2433, 0.3756], ["C", "2i", 0.1232, 0.7093, 0.9539], ["C", "2i", 0.1391, 0.8162, 0.4416], ["C", "2i", 0.1718, 0.5941, 0.859], ["C", "2i", 0.2487, 0.4076, 0.5435], ["C", "2i", 0.2953, 0.3161, 0.3204], ["C", "2i", 0.3302, 0.0221, 0.7682], ["C", "2i", 0.326, 0.153, 0.9461], ["C", "2i", 0.3503, 0.3991, 0.404], ["C", "2i", 0.4118, 0.8516, 0.2455], ["C", "2i", 0.5006, 0.0593, 0.6969], ["C", "2i", 0.4945, 0.197, 0.8815], ["O", "2i", 0.0316, 0.8373, 0.8966], ["O", "2i", 0.1729, 0.6795, 0.0774], ["O", "2i", 0.1914, 0.8718, 0.5272]], "relaxed_in": "r²SCAN+rVV10", "starting_structure": "a measured one from the Crystallography Open Database"}, "values": {"magnetic_order": "ferromagnetic", "kind_of_order_is_decided_in_this_method": false, "net_moment_μB_per_formula_unit": 1.0, "magnetisation_T": 0.019, "site_moments_μB": {"N1": 0.06, "Cu": 0.64, "O1": 0.07}}, "ground_state": {"method": "r²SCAN+rVV10", "program": "dft", "energy_above_hull_meV_per_atom": 180}, "notes_on_the_results": {"notes": ["Its volume ends 7% smaller than in the measured structure from which it began. The calculation leaves out thermal and zero-point expansion.", "The magnetic order is undecided, since the lowest states are too close to rank with confidence. One of them has opposed spins and no net moment, and the values are for another. The spins lie 7.7 Å or more apart and hardly couple, so they would be paramagnetic at all but the lowest temperatures.", "This is the lowest state found from 13 collinear starts. With the full k-points, and relaxed only where that promised a gain, the best other state, in which the share of Cu–Cu pairs that are opposed is none at 7.74 Å, none at 8.91 Å and all at 9.40 Å, lies within 0.1 meV per Cu of it."]}}